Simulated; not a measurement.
{"formula": "PdPtF6", "space_group": "R-3", "property": "refractive index and optical absorption", "method": {"name": "r²SCAN by independent particles, moved to HSE06's gap, without excitons, local fields, phonons or spin–orbit coupling", "program": "dft", "known_error": "We have no test on magnets, and in our tests on 54 other crystals with direct gaps over 1.2 eV, it missed the refractive index measured below the gap by 3% on average."}, "notes": ["In a magnet one shift for all transitions is crude, and those within an ion's own shell, which colour many such crystals, are missing. If p, d or f levels of Pt form a band edge, spin–orbit coupling mixes them, which can brighten a weak or forbidden transition, though not one that parity forbids.", "Spin–orbit coupling, which is left out, may change the gap and this spectrum.", "The onsets share the error of HSE06's gap. In our one test on a magnet of a 4d or 5d metal HSE06's gap was about 2 eV wider than the measured one, and in 44 magnetic insulators of 3d metals it missed by 0.7 eV on average.", "Coordinates of k are in the reciprocal axes of the conventional cell.", "The remaining notes are on the crystal's structure and ground state.", "With spin–orbit coupling a gap in r²SCAN is usually too narrow, so it needn't be nearer the real one than the gap without.", "r²SCAN can choose the wrong magnetic order, or give one to a crystal that really has none."], "caution": "The crystal's structure or ground state is in some doubt; see the notes after the results.", "values": {"refractive_index_at_long_wavelengths": 1.9, "electronic_permittivity": 3.59, "refractive_index_at_589_nm": 1.97, "refractive_index_at_589_nm_by_polarisation": {"across c": 1.95, "along c": 2.01}, "birefringence_at_long_wavelengths": 0.054, "birefringence_at_589_nm": 0.066, "abbe_number": 16, "onset_of_direct_absorption_at_1_per_μm_eV": 3.6, "onset_above_band_gap_eV": 0.44, "onset_of_direct_absorption_at_10_per_μm_eV": 4.0, "direct_absorption_at_589_nm_per_μm": 0, "efficiency_of_an_ideal_solar_cell_0.5_μm_thick_by_direct_absorption_percent": 0.8}, "structure": {"cell": {"a": 5.035, "c": 14.303}, "sites": [["Pd", "3a", 0, 0, 0], ["Pt", "3b", 0, 0, 0.5], ["F", "18f", 0.0102, 0.3193, 0.4206]], "relaxed_in": "r²SCAN", "starting_structure": "a measured one from the Crystallography Open Database"}, "ground_state": {"method": "r²SCAN", "program": "dft", "energy_above_hull_meV_per_atom": 0, "magnetic_order": "ferromagnetic"}, "notes_on_the_results": {"notes": ["Every transition is moved up by 1.69 eV, which makes the least direct gap 3.53 eV, as in HSE06. The band gap in HSE06 is 3.16 eV, and without a phonon or the flip of a spin nothing is absorbed between the two.", "The transition across r²SCAN's least direct gap, at the zone-boundary point k = (0, 0.5, 1), is forbidden or nearly so: its Kane energy 2|p|²/m is under 0.01 eV. No transition at that point up to 3.0 eV higher has a mean Kane energy of 1 eV.", "The polarisations' onsets lie close together: their spread, from where one reaches 1 per μm to where all do, is 0.04 eV.", "Up to 11 eV, the mean ε₂, smoothed, has 5 peaks, of which the lowest in energy and the most prominent are 7.0 at 4.7 eV, 1.9 at 6.6 eV, 4.8 at 8.2 eV and 3.2 at 9.7 eV.", "Sunlight (AM1.5G) offers 1.2 mA/cm² above the band gap of 3.16 eV, of which a film 500 nm thick on a mirror, with no reflection at its front, absorbs 0.3. With only the radiative loss of a perfect absorber with that gap, a film's efficiency would be 0.8%.", "The remaining notes are on the crystal's structure and ground state.", "Without a U, the gap in r²SCAN of a compound with moments on an open d shell can be several times too narrow."]}, "run_times": {"this_property": ["HSE06 single point (8 atoms, 4×4×4 k-mesh, spin-polarised): 20 s on 16 vCPUs (Intel Xeon).", "r²SCAN single point with independent-particle optics, 2 runs (8 atoms, 432 k-points, spin-polarised): 31 s (1 k-point for the optics, 22 empty bands) and 4.6 min (34 empty bands) on 4 vCPUs.", "Together these used 26 vCPU-minutes."]}}